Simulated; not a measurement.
{"series": "The resistivity of foreign atoms on the Al site of Cu3Al", "what_changes": "the foreign element", "about": "These values are gathered from the members' own records, and the series may have further members that aren't given here. A pair of members is compared in the methods that have both. The methods disagree on it if two put it in opposite orders, each by more than any stated margin, and it's otherwise too close to tell if one is within that margin. Signs are counted likewise. A percentage is null where the mean size is within the margin. Agreement between methods doesn't show that they're right.", "quantities": [{"quantity": "the added resistivity in the dilute limit, in µΩ·cm per at.%, as a mean over directions", "methods_and_checks": ["The cold residual resistivity of a lone relaxed defect, by plane-wave PAW DFT, with no spin–orbit coupling. This method passed its lab check on elemental metals. The main method differed from the measured residual resistivities of 67 solutes and vacancies, in 12 elemental metals, by 30% on average, where our limit for passing is 35%. The 6 vacancies were off by a factor of 1.6 on average (5 too high), and the 12 solutes in cobalt by a factor of 1.6 on average (11 too low). The worst was a magnetic solute, too low by a factor of 4.9 in r²SCAN, but within a quarter in three other functionals. The main method differed from 6 less certain values, among them Ru's only two, by a factor of 2.3 on average. We found no measurement for Rh, Ir or a compound."], "members": [{"member": "C bound to a vacancy on the Al site", "note": "In r²SCAN it's only metastable, since the same atoms are 0.28 eV lower as a pair: C at a vacancy of Cu, near Cu on the Al site. Another form lies within 0.04 eV, and may be the real one.", "r²SCAN": 12.2, "PBEsol": 11.7, "RPBE": 11.3, "LAK": 12.6}, {"member": "O bound to a vacancy on the Al site", "note": "In r²SCAN it's only metastable, since the same atoms are 0.67 eV lower as a pair: O at a vacancy of Cu, near Cu on the Al site.", "r²SCAN": 15.5, "PBEsol": 15.1, "RPBE": 14.8, "LAK": 15.9}, {"member": "Cl", "r²SCAN": 14.4, "PBEsol": 14.0, "RPBE": 13.5, "LAK": 14.6}], "agreement": {"margin": 0.1, "all methods": {"on_each_member's_sign": {"agree": 3, "disagree": 0}, "on_each_pair's_order": {"agree": 3, "disagree": 0}}, "PBEsol against r²SCAN": {"on_each_member's_sign": {"agree": 3, "disagree": 0}, "on_each_pair's_order": {"agree": 3, "disagree": 0}, "mean_difference": -0.433, "mean_absolute_difference_as_percent_of_the_mean_size": 3.1, "mean_absolute_difference_in_changes_between_members_as_percent_of_their_mean_size": 3.0}, "RPBE against r²SCAN": {"on_each_member's_sign": {"agree": 3, "disagree": 0}, "on_each_pair's_order": {"agree": 3, "disagree": 0}, "mean_difference": -0.833, "mean_absolute_difference_as_percent_of_the_mean_size": 5.9, "mean_absolute_difference_in_changes_between_members_as_percent_of_their_mean_size": 6.1}, "LAK against r²SCAN": {"on_each_member's_sign": {"agree": 3, "disagree": 0}, "on_each_pair's_order": {"agree": 3, "disagree": 0}, "mean_difference": 0.333, "mean_absolute_difference_as_percent_of_the_mean_size": 2.4, "mean_absolute_difference_in_changes_between_members_as_percent_of_their_mean_size": 6.1}}}]}